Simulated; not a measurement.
{"formula": "C14H18N2O5", "space_group": "P-1", "property": "refractive index and optical absorption", "method": {"name": "r²SCAN+rVV10 by independent particles, moved to HSE06's gap, without excitons, local fields, phonons or spin–orbit coupling", "program": "dft", "known_error": "In our tests on three crystals of molecules or rare-gas atoms the refractive index was 6 to 9% too high, partly because their relaxed cells are denser than the measured ones."}, "notes": ["Local fields, which are strong in a molecule or a molecular ion, would lower the index most along its bonds, and can halve the birefringence, though they hardly changed a carbonate's.", "The onsets rest on HSE06's gap, which is too narrow in such crystals, and leave out excitons, which lower a real edge and so take back much of that error, or reverse it. In our two tests, that gap lay 0.3 and 0.4 eV above the measured edge of absorption.", "Coordinates of k are in the reciprocal axes of the conventional cell.", "The remaining notes are on the crystal's structure and ground state.", "In a crystal of molecules, the gap in r²SCAN+rVV10 was typically 35 to 45% narrower than by G₀W₀ in our tests."], "structure": {"cell": {"a": 5.438, "b": 10.327, "c": 12.133, "alpha": 85.38, "beta": 82.26, "gamma": 76.42}, "sites": [["C", "2i", 0.0189, 0.2159, 0.4375], ["C", "2i", 0.0141, 0.3181, 0.5182], ["C", "2i", 0.0576, 0.2092, 0.1136], ["C", "2i", 0.0818, 0.8049, 0.0643], ["C", "2i", 0.0787, 0.2368, -0.0006], ["C", "2i", 0.1235, 0.8576, 0.8335], ["C", "2i", 0.1367, 0.8923, 0.7093], ["C", "2i", 0.1444, 0.7757, 0.6397], ["C", "2i", 0.2481, 0.9951, 0.3846], ["C", "2i", 0.2665, 0.8702, 0.0119], ["C", "2i", 0.285, 0.8964, 0.8976], ["C", "2i", 0.3044, 0.4438, 0.2484], ["C", "2i", 0.3339, 0.6528, 0.6573], ["C", "2i", 0.4114, 0.4699, 0.1298], ["H", "2i", 0.064, 0.268, 0.5975], ["H", "2i", 0.0911, 0.2533, 0.7957], ["H", "2i", 0.1113, 0.9174, 0.2647], ["H", "2i", 0.1712, 0.6137, 0.4698], ["H", "2i", 0.1199, 0.4181, 0.2548], ["H", "2i", 0.1876, 0.2382, 0.1621], ["H", "2i", 0.1557, 0.3768, 0.4891], ["H", "2i", 0.2224, 0.2873, 0.9584], ["H", "2i", 0.2751, 0.5471, 0.0889], ["H", "2i", 0.309, 0.9308, 0.6847], ["H", "2i", 0.287, 0.5284, 0.2993], ["H", "2i", 0.3345, 0.0993, 0.5051], ["H", "2i", 0.3432, 0.3829, 0.7074], ["H", "2i", 0.3915, 0.9012, 0.0617], ["H", "2i", 0.4275, 0.9485, 0.8572], ["H", "2i", 0.4521, 0.3795, 0.0835], ["H", "2i", 0.4471, 0.2296, 0.6959], ["H", "2i", 0.4125, 0.4956, 0.8735], ["O", "2i", 0.0619, 0.7843, 0.1765], ["O", "2i", 0.3189, 0.5413, 0.6345], ["O", "2i", 0.3486, 0.2966, 0.7473], ["O", "2i", 0.4349, 0.8997, 0.3959], ["O", "2i", 0.4697, 0.3267, 0.2958], ["N", "2i", 0.0845, -0.0012, 0.3113], ["N", "2i", 0.2058, 0.1021, 0.4499]], "relaxed_in": "r²SCAN+rVV10", "starting_structure": "a measured one from the Crystallography Open Database"}, "values": {"refractive_index_at_long_wavelengths": 1.73, "electronic_permittivity": 3.0, "refractive_index_at_589_nm": 1.77, "refractive_index_at_589_nm_by_polarisation": {"at 54° from c": 1.68, "at 19° from b": 1.72, "at 37° from c": 1.91}, "birefringence_at_long_wavelengths": 0.197, "birefringence_at_589_nm": 0.23, "abbe_number": 22, "onset_of_direct_absorption_at_1_per_μm_eV": 3.94, "onset_above_band_gap_eV": 0.08, "onset_of_direct_absorption_at_10_per_μm_eV": 4.11, "direct_absorption_at_589_nm_per_μm": 0, "efficiency_of_an_ideal_solar_cell_0.5_μm_thick_by_direct_absorption_percent": 0.1}, "ground_state": {"method": "r²SCAN+rVV10", "program": "dft", "energy_above_hull_meV_per_atom": 148, "magnetic_order": "none"}, "notes_on_the_results": {"notes": ["Every transition is moved up by 0.80 eV, which makes the least direct gap 3.90 eV, as in HSE06. The band gap in HSE06 is 3.86 eV, and without phonons nothing is absorbed between the two.", "The transition across r²SCAN+rVV10's least direct gap, at the zone-boundary point k = (0.5, 0.5, 0.5), is forbidden or nearly so: its Kane energy 2|p|²/m is under 0.01 eV. The first transition at that point whose mean Kane energy is 1 eV or more lies 1.39 eV higher.", "Some polarisation reaches 1 per μm at 3.92 eV, and each has done so by 4.83 eV. But they don't all reach it at once until 5.10 eV.", "Up to 11 eV, the mean ε₂, smoothed by 0.1 eV, has 6 peaks, of which the lowest in energy and the most prominent are 1.9 at 4.4 eV, 3.3 at 5.6 eV, 3.5 at 6.2 eV and 1.3 at 9.3 eV.", "The remaining notes are on the crystal's structure and ground state.", "Its volume ends 8% smaller than in the measured structure from which it began. The calculation leaves out thermal and zero-point expansion."]}, "run_times": {"this_property": ["HSE06 single point with band energies (78 atoms, 12 k-points, bands at 6 k-points): 30 s on 32 vCPUs (AMD EPYC).", "r²SCAN+rVV10 single point with independent-particle optics (78 atoms, 30 k-points, 285 bands, k·p interpolation between the k-points): 50 s on 16 vCPUs (AMD EPYC).", "r²SCAN+rVV10 single point with independent-particle optics (78 atoms, 30 k-points, 1 k-point for the optics, 104 empty bands): 40 s on 16 vCPUs (AMD EPYC).", "Together these used 40 vCPU-minutes."]}}